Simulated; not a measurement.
{"formula": "Pd5In3", "space_group": "Pbam", "property": "surface energy and work function", "of": {"face": "(0 1 0)", "terminations": ["Pd, with In at 0.37 Å beneath it as cut", "PdIn, with Pd at 1.22 Å beneath it as cut"]}, "method": {"name": "r²SCAN on a slab", "program": "dft", "known_error": "In our r²SCAN tests, work functions were 0.2 eV too low on average and up to 0.7 (37 faces of 16 crystals), and five elements' mean surface energies within 21% of measurement; compounds' are untested."}, "notes": ["The surface stress is rough: in our test on one face of a metal, it went from 0.8 to 1.9 N/m with the mesh and the thickness.", "The cut breaks 29.2 Pd–In (2.69 to 2.90 Å), 12.5 Pd–Pd (2.88 to 2.98 Å) and 8.3 In–In (3.22 Å) bonds per nm², for the two new faces together.", "The slab's two sides differ, so its energy and stress are their means, and any pair of numbers is in the order of the terminations.", "The slab is bare and stoichiometric. A learned potential (PET-OMat) chose its cut and starting positions, from which r²SCAN relaxed it, with its middle held. A reconstruction may have been missed, and no other thickness was tried."], "structure": {"cell": {"a": 5.656, "b": 11.147, "c": 4.243}, "sites": [["Pd", "2a", 0, 0, 0], ["Pd", "4g", 0.0684, 0.256, 0], ["Pd", "4h", 0.1984, 0.6093, 0.5], ["In", "2c", 0, 0.5, 0], ["In", "4h", 0.1779, 0.8572, 0.5]], "relaxed_in": "r²SCAN", "starting_structure": "a calculated one from the Materials Project", "slab": {"atoms": 16, "thickness_A": 11.1, "surface_cell": {"a": 4.24, "b": 5.66, "gamma": 90.0}}}, "values": {"mean_surface_energy_J_per_m2": 1.28, "work_function_eV": [4.35, 4.49], "mean_tensile_surface_stress_averaged_over_directions_N_per_m": 2.4, "outer_atoms_move_out_from_slab_middle_A": [{"Pd": -0.19}, {"Pd": -0.16, "In": 0.1}]}, "ground_state": {"method": "r²SCAN", "program": "dft", "energy_above_hull_meV_per_atom": 0, "magnetic_order": "none"}, "notes_on_the_results": {"notes": ["Another cut of this face gives 1.29 J/m²."]}, "run_times": {"this_property": ["The learned potential PET-OMat, first guess at the structure, which DFT may not use (16 atoms): 9 s on 4 vCPUs (AMD EPYC).", "The learned potential PET-OMat, screening and relaxations of candidate slabs, 3 runs (at most 112 atoms): from 46 s (1 face) to 2.7 min (14 faces) on 16 vCPUs (AMD EPYC), summing to 4.3 min.", "r²SCAN relaxation in a fixed cell, 4 runs (cell with vacuum): from 20 s (16 atoms, 63 k-points, 4 steps) to 2.7 min (80 atoms, 16 k-points, 4 steps) on 16 vCPUs (AMD EPYC), summing to 4.6 min.", "r²SCAN single point, 8 runs: from 22 s (16 atoms, 780 k-points) to 1.8 min (80 atoms, 30 k-points, cell with vacuum) on 16 vCPUs (AMD EPYC), summing to 6.0 min.", "Together these used 4.0 vCPU-hours.", "These runs were for 4 cuts of its faces together."]}}